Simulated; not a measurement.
{"formula": "PuHCl4", "space_group": "P-1", "property": "effective masses", "method": {"name": "r²SCAN+rVV10 without spin–orbit coupling or phonons, as the bare bands' conductivity masses, averaged over each edge's carriers at 300 K", "program": "The DFT code and BoltzTraP2 26.3.1"}, "notes": ["A carrier's mass is the harmonic mean over directions.", "The distance to the next band is the least at one k-point, among the states within 0.1 eV of the edge.", "A density-of-states mass is that of one band with both spins which would hold as many carriers.", "The moments are held in their order, which a real crystal may have lost at 300 K. Another order, even of nearly the same energy, can halve or double a heavy mass.", "Values are capped at 50 mₑ. A heavier mass is only rough, and the interpolation's noise can make it far too light.", "In reality an actinide's 5f bands are much changed by spin–orbit coupling and by correlation, which are left out, so the figures for any edge that is made of them are only a rough guide.", "Coordinates of k are in the reciprocal axes of the conventional cell.", "The remaining notes are on the crystal's structure and ground state.", "A partly filled 5f shell has several states in r²SCAN, and a calculation can end in one that is up to 0.1 eV per atom above the lowest, with another gap and another ranking of the magnetic orders. An order of the 5f electrons can distort a crystal far more here than it really does: in our tests it strained a cubic one by 3.5%.", "r²SCAN puts the filled 5f levels of plutonium too high and the empty ones too low, so the real gap may be much wider than r²SCAN's, as it was by 1.5 to 2 eV in our tests of three dioxides.", "With spin–orbit coupling a gap in r²SCAN+rVV10 is usually too narrow, so it needn't be nearer the real one than the gap without.", "r²SCAN+rVV10 can choose the wrong magnetic order, or give one to a crystal that really has none."], "caution": "Some of these results are doubtful; see the notes after them.", "values": {"electron_mass_mₑ": 33, "electron_masses_by_direction_mₑ": {"at 17° from b": 15, "at 17° from a": "over 50", "at 16° from the normal to the ab plane": "over 50"}, "electron_mass_within_layers_mₑ": 28, "electron_density_of_states_mass_mₑ": 12, "effective_density_of_conduction_states_at_300_K_per_cm3": 1.1e+21, "conduction_bottom_at": "zone-boundary point k = (0.5, 0, 0)", "distance_to_the_next_conduction_band_of_its_spin_eV": 0.0, "distance_to_the_conduction_bottom_of_the_other_spin_eV": 1.62, "hole_mass_mₑ": "over 50", "hole_masses_by_direction_mₑ": {"at 4° from c": 30, "at 8° from [1−10]": "over 50", "at 24° from [111]": "over 50"}, "hole_mass_within_layers_mₑ": 47, "hole_density_of_states_mass_mₑ": 13, "effective_density_of_valence_states_at_300_K_per_cm3": 1.2e+21, "valence_top_at": "zone-boundary point k = (0.5, −0.5, 0)", "distance_to_the_next_valence_band_of_its_spin_eV": 0.0, "distance_to_the_valence_top_of_the_other_spin_eV": 2.11}, "structure": {"cell": {"a": 6.227, "b": 7.086, "c": 7.165, "alpha": 108.33, "beta": 102.09, "gamma": 97.78}, "sites": [["Pu", "2i", 0.0223, 0.3091, 0.1855], ["H", "2i", 0.4517, 0.2052, 0.4743], ["Cl", "2i", 0.2404, 0.077, 0.9393], ["Cl", "2i", 0.2497, 0.1007, 0.4495], ["Cl", "2i", 0.2723, 0.6125, 0.5688], ["Cl", "2i", 0.2756, 0.6055, 0.0914]], "relaxed_in": "r²SCAN+rVV10", "starting_structure": "a calculated one from the Alexandria database"}, "ground_state": {"method": "r²SCAN+rVV10", "program": "dft", "energy_above_hull_meV_per_atom": 53, "magnetic_order": "ferromagnetic", "kind_of_order_is_decided_in_this_method": false}, "notes_on_the_results": {"notes": ["Electrons, whose edge lies at the zone-boundary point k = (0.5, 0, 0): 15.3 mₑ at 17° from b, 56 at 17° from a and 110 at 16° from the normal to the ab plane, with a harmonic mean of 32.6. Within the layers the mass runs from 16.4 mₑ along b to 89 at 16° from the normal to the ab plane, with a harmonic mean of 27.7, or 24.7 with the heavier counted as 50. Their density-of-states mass, that of one band with both spins which would hold as many carriers as all their valleys do, is 12.5 mₑ. At the edge's own wavevector, the next band of its spin lies 0.11 eV higher. Among the states within 0.1 eV of the edge, that vertical distance falls to zero. The other spin's edge lies about 1.62 eV higher.", "Holes, whose edge lies at the zone-boundary point k = (0.5, −0.5, 0): 30.3 mₑ at 4° from c, 94 at 8° from [1−10] and 110 at 24° from [111], with a harmonic mean of 57. Within the layers the mass runs from 30.3 mₑ at 2° from c to 100 at 13° from the normal to the ac plane, with a harmonic mean of 46.8, or 37.7 with the heavier counted as 50. Their density-of-states mass, that of one band with both spins which would hold as many carriers as all their valleys do, is 13.5 mₑ. At the edge's own wavevector, the next band of its spin lies 0.09 eV lower. Among the states within 0.1 eV of the edge, that vertical distance falls to zero. The other spin's edge lies about 2.11 eV lower.", "HSE06 puts the valence top at zone-boundary point k = (0, 0.5, 0), so the holes' masses may differ from these.", "The gap of these bands, 0.92 eV, is well under HSE06's, 3.40, so their edges may be other states than the real ones, or have other shapes.", "The remaining notes are on the crystal's structure and ground state.", "The crystal's relaxation began in space group C2/c with 12 atoms in the primitive cell, and didn't keep that symmetry.", "The ground state's moments on plutonium are the spins alone, without the orbital moments that spin–orbit coupling brings. The real moments on plutonium, and their order, may be quite different, or they may vanish.", "The magnetic order is undecided, since the lowest states are too close to rank with confidence.", "The gap depends on the order: in r²SCAN+rVV10 and on the same k-points, another state, with opposed spins and no net moment, has a gap that is 0.06 eV wider."], "on_the_method": {"known_error": "We have no test on magnets or on bands as narrow as its electrons' and holes', whose masses depend strongly on the functional, and whose real carriers often hop as small polarons."}}, "run_times": {"this_property": ["r²SCAN+rVV10 single point with band energies, 5 runs (12 atoms, 150 k-points, spin-polarised): from 80 s (bands at 54 k-points) to 9.9 min (bands at 320 k-points) on 16 vCPUs (Intel Xeon), summing to 17 min.", "BoltzTraP2, band interpolation and Boltzmann transport (12 atoms, 10 bands, 115 irreducible k-points): 5 s on 4 vCPUs (AMD EPYC).", "Together these used 4.6 vCPU-hours."]}}